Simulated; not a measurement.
{"formula": "Cs3NdAc2Te6", "space_group": "C2/m", "property": "refractive index and optical absorption", "method": {"name": "r²SCAN+rVV10 by independent particles, moved to HSE06's gap, without excitons, local fields, phonons or spin–orbit coupling", "program": "our DFT code", "known_error": "We have no test with 4f electrons held in the core, and in our tests on 54 other crystals with direct gaps over 1.2 eV, it missed the refractive index measured below the gap by 3% on average."}, "notes": ["If p, d or f levels of Te form a band edge, spin–orbit coupling mixes them, which can brighten a weak or forbidden transition, though not one that parity forbids. The 4f electrons of Nd are held in the core, so every transition from or to them is missing, and the real crystal can absorb light below these onsets.", "The onsets share the error of HSE06's gap. In our tests on six semiconductors with 4f electrons in the core, HSE06's gap was narrower than the measured one, mostly an edge of absorption, by 0.35 eV on average and by up to 0.6.", "Coordinates of k are in the reciprocal axes of the conventional cell.", "The remaining notes are on the crystal's structure and ground state.", "Nd is calculated as trivalent, with its 4f electrons held in the core, so their moment and levels are left out. Its PAW file is pslibrary's, regenerated with an added f projector that was set by agreement with VASP.", "The gap in r²SCAN+rVV10 is typically 20 to 30% too narrow, by our tests.", "With spin–orbit coupling a gap in r²SCAN+rVV10 is usually too narrow, so it needn't be nearer the real one than the gap without.", "The ground state's values with spin–orbit coupling are our DFT code's without it, plus the changes that VASP finds in r²SCAN, since our DFT code can't add it with our PAW files that hold 4f electrons in the core."], "caution": "Some of these results are doubtful; see the notes after them.", "values": {"refractive_index_at_long_wavelengths": 2.36, "electronic_permittivity": 5.57, "refractive_index_at_589_nm": 2.6, "refractive_index_at_589_nm_by_polarisation": {"perpendicular to the ab plane": 2.48, "along b": 2.65, "along a": 2.65}, "birefringence_at_long_wavelengths": 0.098, "birefringence_at_589_nm": 0.169, "abbe_number": null, "onset_of_direct_absorption_at_1_per_μm_eV": 2.75, "onset_above_band_gap_eV": 0.44, "onset_of_direct_absorption_at_10_per_μm_eV": 2.88, "direct_absorption_at_589_nm_per_μm": 0, "efficiency_of_an_ideal_solar_cell_0.5_μm_thick_by_direct_absorption_percent": 6.6}, "structure": {"cell": {"a": 8.294, "b": 14.364, "c": 9.303, "beta": 107.3}, "sites": [["Cs", "2a", 0, 0, 0], ["Cs", "4g", 0, 0.3303, 0], ["Nd", "2d", 0, 0.5, 0.5], ["Ac", "4h", 0, 0.1663, 0.5], ["Te", "4i", 0.2459, 0, 0.7031], ["Te", "8j", 0.2282, 0.3389, 0.7016]], "relaxed_in": "r²SCAN+rVV10", "starting_structure": "a calculated one from the Alexandria database"}, "ground_state": {"method": "r²SCAN+rVV10", "program": "our DFT code", "energy_above_hull_meV_per_atom": 4, "magnetic_order_without_4f_moments": "none"}, "notes_on_the_results": {"notes": ["Every transition is moved up by 0.41 eV, which makes the least direct gap 2.65 eV, as in HSE06. The band gap in HSE06 is 2.31 eV, and without phonons nothing is absorbed between the two.", "The transition across r²SCAN+rVV10's least direct gap, at a point near k = (0.5, 0.34, −0.45), is forbidden or nearly so: its Kane energy 2|p|²/m is under 0.01 eV. The first transition at that point whose mean Kane energy is 1 eV or more lies 0.16 eV higher.", "The polarisations' onsets lie close together: their spread, from where one reaches 1 per μm to where all do, is 0.06 eV.", "Up to 10 eV, the mean ε₂, smoothed by 0.1 eV, has peaks of 7.2 at 3.4 eV and 8.4 at 6.0 eV.", "The mean index rises by 0.2833 from 656 to 486 nm, for an Abbe number of 5.6, which doesn't count, since the crystal absorbs at or near those wavelengths.", "Sunlight (AM1.5G) offers 8.8 mA/cm² above the band gap of 2.31 eV, of which a film 500 nm thick on a mirror, with no reflection at its front, absorbs 3.6 by direct transitions. With only the radiative loss of a perfect absorber with that gap, a film's efficiency would be 6.6%. With so indirect a gap a real film also absorbs with a phonon's help, as silicon does, and could be far more efficient.", "Spin–orbit coupling, which is left out, narrows the least direct gap by an estimated 0.18 eV, and may move the onsets by as much.", "The remaining notes are on the crystal's structure and ground state.", "The ground state's band edges weren't searched for again with spin–orbit coupling, so its gap with that may be too wide."]}, "run_times": {"this_property": ["Our DFT code, HSE06 single point with band energies (12 atoms, 18 k-points, bands at 6 k-points): 5.3 min on 32 vCPUs (Intel Xeon).", "Our DFT code, r²SCAN+rVV10 single point with independent-particle optics, 2 runs (12 atoms, 32 k-points): 71 s (1 k-point for the optics, 57 empty bands) and 19 min (116 empty bands, k·p interpolation between the k-points) on 4 vCPUs (Intel Xeon).", "Together these used 4.2 vCPU-hours."]}}